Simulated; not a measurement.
{"formula": "NaLiY2S4", "space_group": "Imma", "property": "effective masses", "method": {"name": "r²SCAN without spin–orbit coupling or phonons, as the bare bands' conductivity masses, averaged over each edge's carriers at 300 K", "program": "The DFT code and BoltzTraP2 26.3.1", "known_error": "In our tests against HSE06 with spin–orbit coupling, r²SCAN's mean masses were 8% off for the electrons of 12 semiconductors and 13% off for the holes of nine, which were mostly too light."}, "notes": ["A carrier's mass is the harmonic mean over directions.", "The distance to the next band is the least at one k-point, among the states within 0.1 eV of the edge.", "The remaining notes are on the crystal's structure and ground state.", "The gap in r²SCAN is typically 20 to 30% too narrow, by our tests."], "structure": {"cell": {"a": 7.849, "b": 7.913, "c": 11.154}, "sites": [["Na", "4c", 0.25, 0.25, 0.25], ["Li", "4a", 0, 0, 0], ["Y", "4b", 0, 0, 0.5], ["Y", "4d", 0.25, 0.25, 0.75], ["S", "8h", 0, 0.0106, 0.7466], ["S", "8i", 0.2447, 0.25, 0.505]], "relaxed_in": "r²SCAN", "starting_structure": "a calculated one from the Alexandria database"}, "values": {"electron_mass_mₑ": 0.52, "electron_masses_by_direction_mₑ": {"along b": 0.51, "along a": 0.52, "along c": 0.53}, "electron_density_of_states_mass_mₑ": 0.76, "effective_density_of_conduction_states_at_300_K_per_cm3": 1.7e+19, "conduction_bottom_at": "Γ", "distance_to_the_next_conduction_band_eV": 0.0, "hole_mass_mₑ": 1.3, "hole_masses_by_direction_mₑ": {"along a": 1.1, "along c": 1.4, "along b": 1.8}, "hole_density_of_states_mass_mₑ": 2.6, "effective_density_of_valence_states_at_300_K_per_cm3": 1.1e+20, "valence_top_at": "Γ", "distance_to_the_next_valence_band_eV": 0.0}, "ground_state": {"method": "r²SCAN", "program": "dft", "energy_above_hull_meV_per_atom": 10, "magnetic_order": "none"}, "run_times": {"this_property": ["r²SCAN single point with band energies (16 atoms, 3×3×3 k-mesh, bands at 33 k-points): 17 s on 4 vCPUs (Intel Xeon).", "r²SCAN single point with band energies, 5 runs (16 atoms, 3×3×3 k-mesh): from 5 s (bands at 133 k-points) to 57 s (bands at 252 k-points) on 16 vCPUs, summing to 96 s.", "BoltzTraP2, band interpolation and Boltzmann transport (16 atoms, 6 bands, 566 irreducible k-points): 11 s on 4 vCPUs (Intel Xeon).", "Together these used 27 vCPU-minutes."]}}